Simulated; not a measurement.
{"formula": "Zn3GaRhO6", "space_group": "R3m", "property": "spin–orbit splittings at the band edges", "method": {"name": "r²SCAN with spin–orbit coupling", "program": "dft", "known_error": "In our tests on 11 semiconductors with no atom heavier than tellurium, r²SCAN's split-off energies were typically 5% under the measured ones (in Carrier and Wei, arXiv:cond-mat/0403409), while its gaps are usually too narrow, and its spin splittings have had only one test against measurement (Sakano et al., arXiv:1205.3005)."}, "notes": ["The bands, and so the gap, were made self-consistent with spin–orbit coupling, with no atom moved.", "Coordinates of k are in the reciprocal axes of the conventional cell.", "The remaining notes are on the crystal's structure and ground state.", "The gap of an oxide of Zn, Cd, In or tetravalent Sn in r²SCAN is often half the real one."], "structure": {"cell": {"a": 3.224, "c": 41.029}, "sites": [["Zn", "3a", 0, 0, 0], ["Zn", "3a", 0, 0, 0.1286], ["Zn", "3a", 0, 0, 0.5258], ["Ga", "3a", 0, 0, 0.3976], ["Rh", "3a", 0, 0, 0.2629], ["O", "3a", 0, 0, 0.0644], ["O", "3a", 0, 0, 0.1766], ["O", "3a", 0, 0, 0.3493], ["O", "3a", 0, 0, 0.4461], ["O", "3a", 0, 0, 0.5735], ["O", "3a", 0, 0, 0.9524]], "relaxed_in": "r²SCAN", "starting_structure": "a calculated one, made by putting other elements into a structure from the Materials Project or the Crystallography Open Database and relaxing it with the learned potential PET-OMat"}, "values": {"r²SCAN_gap_without_the_coupling_eV": 0.85, "r²SCAN_gap_with_the_coupling_eV": 0.85, "valence_top_at": "zone-boundary point k = (0, 0, 1.5)", "conduction_bottom_at": "Γ", "valence_spin_splitting_meV": 0, "valence_spin_splitting_coefficient_α_eV_Å": "under 0.05", "conduction_spin_splitting_meV": 0, "conduction_spin_splitting_coefficient_α_eV_Å": "under 0.05"}, "ground_state": {"method": "r²SCAN", "program": "dft", "energy_above_hull_meV_per_atom": 32, "magnetic_order": "none"}, "notes_on_the_results": {"notes": ["Without the coupling, neither edge is a threefold level that lies clear of the other bands, so no split-off energy is given.", "Spins at the valence edge: the band's two branches lie within 1 meV of each other. Near the zone-boundary point k = (0, 0, 1.5) they have no splitting that is linear in k, or one with a coefficient under 0.05 eV Å.", "Spins at the conduction edge: the band's two branches lie within 1 meV of each other. Near Γ they have no splitting that is linear in k, or one with a coefficient under 0.05 eV Å."]}, "run_times": {"this_property": ["r²SCAN+SOC single point with band energies (11 atoms, 169 k-points, with a search for the band edges over many further k-points): 25 s on 16 vCPUs (AMD EPYC)."]}}